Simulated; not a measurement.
{"formula": "MgIn2GeN4", "space_group": "I-42m", "property": "Raman spectrum", "method": {"name": "harmonic modes at Γ, from force constants, Born charges and Raman tensors by perturbation theory in r²SCAN, with Placzek's formula for a powder's areas at 532 nm and 300 K, off resonance", "program": "The DFT code, with our own scripts for the modes, their symmetries and their areas", "known_error": "In our tests on 40 insulators, half of 110 measured Raman lines were met within 1.4%, and nine in ten within 7%; the line of largest area was the one that is measured strongest in 8 of 10 crystals (whose spectra we took from memory), and no efficiency was set against a measured one."}, "notes": ["Strongest means of largest area. Widths aren't calculated, and a narrow line may stand taller.", "Only a few kinds of bond are examined in naming a mode's motion, so it may also stretch others.", "Stability away from Γ wasn't calculated.", "The remaining notes are on the crystal's structure and ground state.", "The gap in r²SCAN is typically 20 to 30% too narrow, by our tests."], "caution": "Some of these results are doubtful; see the notes after them.", "structure": {"cell": {"a": 4.838, "c": 9.295}, "sites": [["Mg", "2a", 0, 0, 0], ["In", "4d", 0, 0.5, 0.25], ["Ge", "2b", 0, 0, 0.5], ["N", "8i", 0.2295, 0.2295, 0.3891]], "relaxed_in": "r²SCAN", "starting_structure": "a calculated one from the Alexandria database"}, "values": {"lines_allowed_by_symmetry": 14, "strongest_line_cm-1": 515, "strongest_line_percent_of_area": 45, "strongest_line_efficiency_1e-9_per_cm_per_sr": 330, "total_efficiency_1e-9_per_cm_per_sr": 750, "lines": [{"frequency_cm-1": 143, "symmetry": "B1", "area_percent_of_strongest": "<1", "kinetic_energy_and_motion": "In 97%"}, {"frequency_cm-1": 178, "symmetry": "E", "area_percent_of_strongest": 25, "kinetic_energy_and_motion": "Ge 40%, In 35%"}, {"frequency_cm-1": 180, "symmetry": "E", "area_percent_of_strongest": 10, "kinetic_energy_and_motion": "In 92%"}, {"frequency_cm-1": 262, "symmetry": "B2", "area_percent_of_strongest": 2, "kinetic_energy_and_motion": "Ge 53%, Mg 37%"}, {"frequency_cm-1": 315, "symmetry": "B2", "area_percent_of_strongest": 1, "kinetic_energy_and_motion": "Mg 43%, In 33%, Ge 15%"}, {"frequency_cm-1": 327, "symmetry": "E", "area_percent_of_strongest": 3, "kinetic_energy_and_motion": "Mg 64%, Ge 27%"}, {"frequency_cm-1": 475, "symmetry": "E", "area_percent_of_strongest": 9, "kinetic_energy_and_motion": "N 81%; turns GeN₄ groups"}, {"frequency_cm-1": 476, "symmetry": "B2", "area_percent_of_strongest": 11, "kinetic_energy_and_motion": "N 79%; bends GeN₄ groups"}, {"frequency_cm-1": 515, "symmetry": "A1", "area_percent_of_strongest": 100, "kinetic_energy_and_motion": "N 100%; bends GeN₄ groups"}, {"frequency_cm-1": 524, "symmetry": "E", "area_percent_of_strongest": 59, "kinetic_energy_and_motion": "N 89%; stretches In–N"}, {"frequency_cm-1": 617, "symmetry": "B1", "area_percent_of_strongest": 1, "kinetic_energy_and_motion": "N 97%; bends GeN₄ groups"}, {"frequency_cm-1": 637, "symmetry": "B2", "area_percent_of_strongest": 2, "kinetic_energy_and_motion": "N 93%; stretches Ge–N antisymmetrically"}, {"frequency_cm-1": 646, "symmetry": "E", "area_percent_of_strongest": 1, "kinetic_energy_and_motion": "N 92%; stretches Ge–N antisymmetrically"}, {"frequency_cm-1": 695, "symmetry": "A1", "area_percent_of_strongest": 1, "kinetic_energy_and_motion": "N 100%; stretches Ge–N symmetrically"}], "optical_modes_by_where_symmetry_allows_them": {"Raman": "2A1 + 2B1", "Raman and infrared": "4B2 + 6E", "neither Raman nor infrared": "A2"}, "mean_electronic_permittivity": 6.08}, "ground_state": {"method": "r²SCAN", "program": "dft", "energy_above_hull_meV_per_atom": 40, "magnetic_order": "none"}, "notes_on_the_results": {"notes": ["In the vibration at 515 cm⁻¹, with the largest move of an atom taken as 0.1 Å, the first-order changes of length include +0.02 Å for Ge–N (1.88 Å long), −0.10 Å for Mg–N (2.12 Å long) and +0.04 Å for In–N (2.15 Å long).", "With a least direct gap of only 1.24 eV in r²SCAN, the Raman strengths are rough, and in our test a gap of 1.2 eV gave ZnO the wrong strongest line. They grow fast as a gap narrows, so any error in the gap shows in them, and a laser of 2.33 eV that is near the real gap, or above it, gives other strengths, by resonance.", "Polar modes are given at their transverse frequencies, with only the Raman area that is scattered within about 15 cm⁻¹ of those. Their longitudinal and oblique waves scatter at other frequencies, up to 722 cm⁻¹, and are left out of the lines, the total and the shares."]}, "run_times": {"this_property": ["r²SCAN DFPT Γ-point phonons, permittivity and Born charges with their ground state (8 atoms, 200 k-points, further k-points of its own for the field's response): 60 s on 16 vCPUs (AMD EPYC).", "r²SCAN DFPT Raman tensors and χ⁽²⁾ with their ground state (8 atoms, 5×5×5 k-mesh, 10×10×10 k-mesh for the density and further k-points of its own for the field's response): 2.5 min on 16 vCPUs (AMD EPYC).", "Together these used 56 vCPU-minutes."]}}